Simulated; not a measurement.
{"formula": "MnPt4Cu", "space_group": "P2_1/m", "property": "relaxed structure and formation energy", "method": {"name": "r²SCAN", "program": "our DFT code", "known_error": "On magnetic metals in our tests, it missed measured formation enthalpies by 0.08 eV per atom and volumes by 2% on average. Its competing phases and elements may have used any of our builds. Put on one zero, their energies agreed within 0.13 meV per atom in nine of ten, but about one magnetic run in fifty ended in another state."}, "notes": ["A learned potential took the relaxation's first steps, and DFT finished it. No distortion of lower symmetry was looked for, except any that an order of spins or orbitals brings, so the crystal may be unstable against one.", "The values with spin–orbit coupling rest on a further run, with no atom moved and the spins started along c. All the others leave it out. In our tests on six compounds, our DFT code and VASP differed by 0.01 eV per atom on average in the coupling's effect on the formation energy.", "The hull is built from a list of measured and predicted phases of these elements, in the same method. Most of those were relaxed by a learned potential and then loosely by DFT, which in a few left the potential's cell as it was.", "In our tests the cohesive energies of 22 transition metals missed by 0.4 eV per atom on average, and a compound carries its elements' errors in proportion.", "The states at the Fermi level are averaged over about 0.1 eV.", "A label such as Pt1 counts that element's sites, in the structure's order.", "The formation energy is relative to antiferromagnetic δ-Mn (lower in r²SCAN than its usual form), fcc Pt and fcc Cu.", "Our list of phases has no other structure of this formula, so none was compared.", "r²SCAN can give a metal moments that are too large, or that the real one lacks, and can choose the wrong order."], "caution": "Some of these results are doubtful; see the notes after them.", "structure": {"cell": {"a": 4.712, "b": 5.518, "c": 6.715, "beta": 90.99}, "sites": [["Mn", "2e", 0.1716, 0.25, 0.335], ["Pt", "2a", 0, 0, 0], ["Pt", "2e", 0.5009, 0.25, 0.9971], ["Pt", "4f", 0.3232, 0.0004, 0.6593], ["Cu", "2e", 0.8284, 0.25, 0.6644]], "relaxed_in": "r²SCAN", "before_relaxation": {"source": "a calculated one from the Alexandria database", "space_group": "P2_1/m", "cell": {"a": 4.734, "b": 5.602, "c": 6.728, "beta": 91.66}, "sites": [["Mn", "2e", 0.1745, 0.25, 0.3345], ["Pt", "2a", 0, 0, 0], ["Pt", "2e", 0.5003, 0.25, 0.9989], ["Pt", "4f", 0.32, 0.0008, 0.6585], ["Cu", "2e", 0.828, 0.25, 0.6653]]}}, "values": {"formation_energy_eV_per_atom": -0.362, "energy_above_hull_meV_per_atom": 43, "cohesive_energy_eV_per_atom": 5.34, "band_gap_eV": 0.0, "states_at_fermi_level_per_eV_per_atom": 0.62, "unenhanced_sommerfeld_coefficient_mJ_per_K2_per_mol_of_atoms": 1.47, "density_g_per_cm3": 17.1, "volume_Å3_per_atom": 14.55, "magnetic_order": "antiferromagnetic", "kind_of_order_is_decided_in_this_method": true, "net_moment_μB_per_formula_unit": 0.0, "formation_energy_with_spin_orbit_eV_per_atom": -0.345, "band_gap_with_spin_orbit_eV": 0.0, "states_at_fermi_level_with_spin_orbit_per_eV_per_atom": 0.63, "dimensions_of_bonding": 3, "is_polar": false, "nearest_neighbours_Å": {"Mn–Pt": 2.66, "Pt–Cu": 2.66, "Pt–Pt": 2.73}, "neighbours": {"Mn": "9 Pt at 2.66 to 2.77 Å and 3 Cu at 2.76 Å [cuboctahedron]", "Pt1": "8 Pt (4 at 2.73, 2 at 2.76 and 2 at 2.77 Å), 2 Mn at 2.75 Å and 2 Cu at 2.75 Å [cuboctahedron]", "Pt2": "10 Pt at 2.73 to 2.80 Å, 1 Cu at 2.74 Å and 1 Mn at 2.77 Å [cuboctahedron]", "Pt3": "3 Cu (1 at 2.66, 1 at 2.71 and 1 at 2.75 Å), 3 Mn (1 at 2.66, 1 at 2.71 and 1 at 2.75 Å) and 6 Pt at 2.73 to 2.80 Å [cuboctahedron]", "Cu": "9 Pt at 2.66 to 2.75 Å and 3 Mn at 2.76 Å [cuboctahedron]"}, "shortest_distances_of_other_pairs_Å": {"Cu–Cu": 3.9, "Mn–Mn": 3.91}, "lowest_mixture_of_other_formulas": [{"formula": "MnPt3", "space_group": "Pm-3m", "share_of_atoms": 0.667, "formation_energy_eV_per_atom": -0.515, "structure_is_from": "the Materials Project"}, {"formula": "PtCu", "space_group": "R-3m", "share_of_atoms": 0.333, "formation_energy_eV_per_atom": -0.184, "structure_is_from": "the Materials Project"}], "energy_above_that_mixture_meV_per_atom": 43}, "notes_on_the_results": {"notes": ["A non-collinear magnetic order, of which none was calculated, is likely to be lower."]}, "run_times": {"relaxation_and_ground_state": ["The learned potential PET-OMat, first guess at the structure, which DFT may not use (12 atoms): 9 s on 4 vCPUs (AMD EPYC).", "Our DFT code, r²SCAN single point (12 atoms, 48 k-points, spin-polarised): 38 s on 4 vCPUs (Intel Xeon).", "Our DFT code, r²SCAN single point, 17 runs (spin-polarised): from 8 s (12 atoms, 180 k-points, light settings) to 2.0 min (24 atoms, 280 k-points) on 16 vCPUs, summing to 11 min.", "Our DFT code, r²SCAN relaxation, 3 runs (spin-polarised): from 24 s (12 atoms, 240 k-points, 5 steps) to 83 s (24 atoms, 120 k-points, 4 steps) on 16 vCPUs, summing to 2.3 min.", "Our DFT code, r²SCAN single point with band energies (24 atoms, 280 k-points, bands at 211 k-points, spin-polarised): 3.2 min on 16 vCPUs (Intel Xeon).", "Our DFT code, r²SCAN single point with density of states (24 atoms, 54 k-points, 432-point k-mesh for the density of states, spin-polarised): 39 s on 16 vCPUs (AMD EPYC).", "Our DFT code, r²SCAN+SOC single point with density of states (24 atoms, 54 k-points, 432-point k-mesh for the density of states): 5.6 min on 16 vCPUs (Intel Xeon).", "Together these used 6.1 vCPU-hours."]}}